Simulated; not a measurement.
{"formula": "Na2CuMgBr5", "space_group": "Cmc2_1", "property": "band gap", "method": {"name": "HSE06, without phonons or spin–orbit coupling, but for the values that name the coupling", "program": "dft", "known_error": "In our tests on 80 compounds of Cu or Ag, HSE06 missed the measured gap by 0.35 eV on average, and was usually too narrow."}, "notes": ["The remaining notes are on the crystal's structure and ground state.", "r²SCAN binds monovalent Cu in halides too weakly against divalent Cu and the metal, by 0.3 to 0.5 eV for each Cu atom in our tests against measurement. So it makes the real CuCl, CuBr and CuI unstable, and halides with less Cu too stable."], "structure": {"cell": {"a": 3.95, "b": 17.254, "c": 13.154}, "sites": [["Na", "4a", 0, 0.0966, 0], ["Na", "4a", 0, 0.1233, 0.3381], ["Cu", "4a", 0, 0.4423, 0.2353], ["Mg", "4a", 0, 0.2137, 0.6379], ["Br", "4a", 0, 0.0591, 0.6289], ["Br", "4a", 0, 0.2794, 0.9979], ["Br", "4a", 0, 0.2947, 0.2783], ["Br", "4a", 0, 0.3649, 0.6589], ["Br", "4a", 0, 0.4978, 0.8965]], "relaxed_in": "r²SCAN+rVV10", "starting_structure": "a calculated one from the Alexandria database"}, "values": {"band_gap_eV": 3.36, "gap_type": "direct", "valence_top_at": "Γ", "conduction_bottom_at": "Γ", "least_direct_gap_eV": 3.36, "band_gap_with_spin_orbit_eV": 3.35}, "ground_state": {"method": "r²SCAN+rVV10", "program": "dft", "energy_above_hull_meV_per_atom": 43, "band_gap_eV": 2.23, "magnetic_order": "none"}, "notes_on_the_results": {"notes": ["The gap with spin–orbit coupling is HSE06's, less the 0.01 eV that the coupling takes from the gap in r²SCAN on this structure."]}, "run_times": {"this_property": ["HSE06 single point with band energies (18 atoms, 24 k-points, bands at 2 k-points): 58 s on 16 vCPUs (Intel Xeon).", "r²SCAN single point (18 atoms, 24 k-points): 10 s on 4 vCPUs (Intel Xeon).", "r²SCAN single point (18 atoms, 120 k-points): 12 s on 16 vCPUs (Intel Xeon).", "r²SCAN single point with band energies (18 atoms, 24 k-points, bands at 48 k-points): 23 s on 16 vCPUs (Intel Xeon).", "r²SCAN single point with band energies (18 atoms, 24 k-points, bands at 4 k-points): 12 s on 4 vCPUs (Intel Xeon).", "r²SCAN+SOC single point with band energies (18 atoms, 24 k-points, with a search for the band edges over many further k-points): 2.5 min on 16 vCPUs (Intel Xeon).", "Together these used 66 vCPU-minutes.", "Of these, the runs added for a study of the band edges with spin–orbit coupling (methods run: r²SCAN, r²SCAN+SOC) used 50 vCPU-minutes.", "A calculation may also rest on runs that weren't added for it."]}}